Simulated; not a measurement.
{"material": "amorphous Ge₄₉Sb₉S₂₁Te₂₁", "family": "selector and phase-change alloys", "design": {"base": "Ge", "second": "Sb", "second_percent": 9, "third": "S", "third_percent": 21, "fourth": "Te", "fourth_percent": 21}, "nominal_atomic_percent": {"Ge": 49.0, "S": 21.0, "Sb": 9.0, "Te": 21.0}, "method": "One cell of this glass, which learned potentials quenched from the melt and DFT then relaxed. One cell's values scatter about the glass's. The melts were cooled under a load, which was chosen to bring six trial glasses near their measured densities. So fast a quench leaves more disorder than a real glass has, and the composition may really crystallise or unmix. VASP then calculated the cells in r²SCAN+rVV10 at one k-point, without spin. A cell counts as relaxed if no force is over 0.15 eV/Å. A learned potential proposes how the ions follow a strain or a field, and directions in which it slides are pinned. That can leave one cell's modulus a fifth too high. The moduli are Voigt's averages, an upper bound. Neighbours are counted within 0.4 Å of the sum of their covalent radii but not across four-membered rings, and their means are over the atoms. The mean bond length averages each kind of bond's median. The formation energy is from the elements' crystals and molecules, whose runs had their own cutoff and k-meshes, with no correction. The electrons' responses are plain r²SCAN's. The spectrum is of independent electrons on a finer mesh, with the empty bands raised by HSE06's shift. Tauc's line is fitted where α is 100,000 to 400,000 per cm. The index is at 1550 nm, from that spectrum alone. The index leaves out the defects' absorption, below the Tauc gap or under 0.25 eV in r²SCAN. A nearly gapless cell's index can be a fifth from the others'.", "check_against_measurements": {"summary": "Against measurements on chalcogenide films and glasses, this method's mean error, and its root-mean-square error in a change, were: density 3% low and 4% (32 cases, and 1 with no value); Young's modulus 14% low and 20% (32 cases); index 7% high and 11% (18 cases); dielectric constant κ 4% high and 24% (8 cases, and 2 with no value); Tauc gap 22% low and 29% (27 cases). Over amorphous materials of all sorts, they were 1% high and 2% for 50 bond lengths, and 1% high and 13% for 53 coordination numbers. Between like materials the Tauc gap did no better than predicting no change. There were too few cases to judge dielectric constant κ. No formation energy or thermal conductivity was compared.", "properties": {"density": {"bar": "met", "least_change_taken_as_resolved": "10%"}, "Young's modulus": {"bar": "missed, with an error in a change of 20%, against a bar of 13% and 44% for predicting no change", "least_change_taken_as_resolved": "22%"}, "refractive index": {"bar": "missed, with an error in a change of 11%, against a bar of 3.5% and 22% for predicting no change", "least_change_taken_as_resolved": "13%"}, "mean bond length": {"bar": "missed, with an error in a change of 2.7% among films, against a bar of 2% and 22% for predicting no change", "least_change_taken_as_resolved": "4%"}, "mean coordination number": {"bar": "missed, with an error in a change of 13% (15% among films), against a bar of 10% and 69% for predicting no change", "least_change_taken_as_resolved": "17%"}}, "failed": {"Tauc gap, between like materials": "an error in a change of 29%, against a bar of 9% and 24% for predicting no change"}}, "atoms_in_the_cell": {"Ge": 50, "S": 21, "Sb": 10, "Te": 21}, "density_g_per_cm3": 4.879, "youngs_modulus_gpa": 34.085, "mean_coordination": 3.078, "mean_bond_length_angstrom": 2.527, "formation_energy_ev_per_atom": -0.014, "static_dielectric_constant": 22.968, "refractive_index": 4.345, "tauc_gap_ev": 0.54, "bulk_modulus_gpa": 23.597, "shear_modulus_gpa": 13.534, "electronic_dielectric_constant": 14.329, "hse06_gap_between_levels_at_gamma_ev": 0.87, "failures": [], "structure_from_the_learned_potential": {"cubic_cell_side_angstrom": 14.117, "positions_angstrom": {"Ge": [[9.648, 0.806, 5.626], [10.09, 11.461, 4.856], [3.032, 10.8, 8.221], [12.278, 4.299, 9.292], [4.76, 13.93, 5.239], [2.839, 8.098, 14.068], [3.039, 13.335, 8.002], [7.781, 12.291, 4.213], [5.515, 1.408, 3.429], [3.225, 7.469, 5.525], [11.807, 0.192, 8.969], [3.073, 1.413, 11.082], [13.023, 8.486, 0.29], [8.136, 2.505, 0.812], [2.421, 9.736, 6.077], [2.818, 12.31, 12.04], [4.359, 2.45, 0.469], [8.426, 4.037, 12.984], [5.026, 7.916, 9.918], [12.168, 2.242, 3.415], [3.424, 8.69, 11.664], [5.778, 13.672, 1.736], [10.558, 6.006, 9.222], [13.818, 6.939, 4.449], [9.808, 12.885, 8.528], [6.711, 1.416, 9.714], [13.431, 7.926, 8.328], [12.78, 7.884, 11.99], [8.709, 7.597, 1.917], [0.018, 2.936, 0.259], [10.506, 7.189, 11.365], [2.298, 5.966, 1.171], [10.574, 13.371, 1.854], [5.28, 9.845, 2.927], [9.89, 3.191, 6.273], [7.142, 6.915, 10.672], [2.887, 0.547, 13.461], [7.064, 7.677, 0.057], [8.711, 8.85, 10.899], [7.204, 3.588, 3.05], [11.818, 2.438, 7.775], [2.94, 10.944, 3.836], [3.827, 5.182, 3.19], [1.425, 0.577, 2.413], [0.964, 0.597, 8.21], [10.357, 5.683, 5.403], [5.019, 9.047, 0.582], [5.054, 6.4, 6.814], [8.118, 5.669, 8.798], [1.977, 10.372, 10.496]], "S": [[6.976, 11.758, 2.153], [13.607, 13.048, 8.463], [3.884, 6.395, 8.747], [12.566, 13.919, 3.125], [0.684, 0.655, 14.074], [8.229, 9.337, 13.102], [8.18, 0.407, 3.907], [12.217, 0.339, 11.142], [5.732, 4.91, 1.846], [1.603, 5.932, 5.469], [1.157, 1.985, 9.978], [4.665, 0.642, 7.333], [0.175, 2.85, 2.659], [12.584, 5.106, 5.198], [8.378, 14.111, 7.327], [3.364, 2.088, 2.604], [5.957, 12.007, 5.525], [11.267, 7.607, 7.782], [3.89, 13.513, 10.278], [1.02, 10.061, 2.922], [3.92, 7.617, 3.391]], "Sb": [[0.427, 5.947, 11.666], [11.869, 13.321, 5.435], [1.072, 10.118, 0.463], [10.544, 9.476, 1.09], [10.111, 14.03, 12.353], [7.551, 3.291, 7.769], [10.668, 5.434, 13.359], [6.239, 5.553, 12.74], [12.598, 3.796, 11.907], [0.484, 5.53, 8.782]], "Te": [[10.771, 1.843, 0.921], [13.735, 6.155, 1.419], [7.484, 7.378, 6.965], [7.526, 8.791, 3.912], [3.407, 12.629, 1.361], [13.949, 9.515, 6.305], [2.426, 3.991, 13.494], [5.405, 3.978, 5.95], [8.981, 2.632, 10.837], [9.971, 10.608, 7.309], [7.068, 0.357, 13.719], [2.198, 13.272, 5.088], [4.879, 3.19, 10.544], [13.465, 9.834, 10.323], [5.505, 10.16, 8.608], [9.585, 5.265, 2.731], [11.417, 9.506, 3.783], [11.795, 12.197, 13.881], [5.037, 10.669, 12.511], [14.058, 2.204, 6.387], [8.586, 12.308, 10.699]]}}, "structure_relaxed_by_dft": {"cubic_cell_side_angstrom": 14.08, "positions_angstrom": {"Ge": [[9.705, 0.714, 5.591], [10.132, 11.302, 4.945], [3.05, 10.622, 8.168], [12.241, 4.34, 9.317], [4.956, 13.83, 5.222], [2.608, 8.022, 13.973], [3.053, 13.164, 8.006], [7.854, 12.07, 4.083], [5.882, 1.317, 3.463], [3.164, 7.338, 5.377], [11.799, 0.254, 8.991], [3.164, 1.25, 11.086], [12.811, 8.564, 0.356], [8.217, 2.577, 0.895], [2.377, 9.545, 6.085], [2.474, 12.101, 11.91], [4.601, 2.794, 0.399], [8.41, 4.098, 13.004], [4.942, 7.745, 9.862], [12.244, 2.293, 3.531], [3.215, 8.484, 11.521], [5.945, 13.615, 1.67], [10.508, 6.041, 9.172], [13.675, 6.873, 4.451], [9.795, 12.922, 8.599], [6.793, 1.359, 9.735], [13.356, 7.955, 8.265], [12.6, 7.998, 11.987], [8.478, 7.767, 1.99], [0.076, 3.144, 0.294], [10.34, 7.295, 11.277], [2.262, 5.961, 1.354], [10.725, 13.293, 1.804], [4.789, 9.605, 2.827], [9.889, 3.127, 6.183], [7.096, 6.87, 10.668], [3.078, 0.965, 13.585], [6.963, 7.786, 0.016], [8.534, 8.948, 10.817], [7.443, 3.598, 3.247], [11.81, 2.465, 7.768], [2.785, 10.758, 3.946], [3.889, 4.57, 3.346], [1.406, 0.821, 2.41], [1.018, 0.516, 8.257], [10.371, 5.604, 5.374], [4.805, 9.038, 0.408], [5.082, 6.307, 6.6], [8.079, 5.62, 8.76], [1.842, 10.194, 10.322]], "S": [[7.163, 11.722, 1.96], [13.553, 12.987, 8.477], [3.926, 6.237, 8.541], [12.702, 13.873, 3.095], [0.83, 0.869, 14.062], [8.154, 9.426, 13.075], [8.281, 0.269, 3.85], [12.249, 0.527, 11.142], [5.869, 5.008, 2.249], [1.521, 5.833, 5.382], [1.206, 1.82, 10.104], [4.699, 0.495, 7.343], [0.279, 2.989, 2.757], [12.548, 4.883, 5.021], [8.37, 14.034, 7.269], [3.605, 2.202, 2.535], [6.049, 11.869, 5.454], [11.278, 7.478, 7.554], [3.861, 13.314, 10.272], [0.849, 10.241, 2.865], [3.521, 7.695, 3.167]], "Sb": [[0.34, 6.081, 11.71], [11.966, 13.201, 5.365], [0.95, 10.163, 0.387], [10.402, 9.636, 1.379], [10.192, 0.011, 12.416], [7.582, 3.213, 7.74], [10.59, 5.576, 13.286], [6.177, 5.554, 12.776], [12.508, 3.858, 11.928], [0.481, 5.606, 8.849]], "Te": [[10.866, 1.899, 0.957], [13.634, 6.216, 1.51], [7.514, 7.236, 6.788], [7.072, 8.901, 3.983], [3.557, 12.817, 0.973], [13.875, 9.645, 6.313], [2.485, 4.143, 13.38], [5.289, 3.797, 5.925], [8.974, 2.671, 10.84], [10.002, 10.619, 7.469], [7.073, 0.552, 13.635], [2.412, 13.175, 4.948], [4.892, 3.105, 10.516], [13.261, 9.869, 10.239], [5.521, 9.995, 8.595], [9.585, 5.48, 2.709], [11.057, 9.027, 4.103], [11.875, 12.109, 13.706], [4.823, 10.567, 12.304], [0.035, 2.198, 6.457], [8.63, 12.357, 10.796]]}}, "run_times": ["melt and quench on a learned NEP in LAMMPS, and an anneal on PET-MAD-S 1.6, 6 runs (98 to 102 atoms): 1,014 to 1,264 s each on 4 vCPUs (AMD EPYC).", "r²SCAN+rVV10 relaxation in VASP, 6 runs (98 to 102 atoms): 616 to 1,089 s each on 16 vCPUs (AMD EPYC, Intel Xeon).", "r²SCAN response to a field in VASP, with no result, 2 runs: 108 to 9,243 s each on 16 vCPUs (AMD EPYC).", "r²SCAN+rVV10 elastic constants in VASP, 6 runs (98 to 102 atoms): 888 to 1,740 s each on 16 vCPUs (AMD EPYC, Intel Xeon).", "HSE06 levels in VASP, 4 runs (98 to 102 atoms): 202 to 284 s each on 16 vCPUs (AMD EPYC, Intel Xeon).", "r²SCAN optical spectrum in VASP, 4 runs (98 to 102 atoms): 436 to 975 s each on 16 vCPUs (AMD EPYC, Intel Xeon).", "r²SCAN response to a field in VASP, 2 runs (102 atoms): 1,873 to 2,189 s each on 16 vCPUs (AMD EPYC, Intel Xeon).", "r²SCAN+rVV10 force constants in VASP, 2 runs (102 atoms): 526 to 596 s each on 16 vCPUs (AMD EPYC, Intel Xeon)."]}